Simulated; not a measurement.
{"formula": "SrAg5In", "space_group": "I-4m2", "property": "electric field gradients and quadrupole couplings", "method": {"name": "r²SCAN", "program": "dft", "known_error": "In our tests on 74 crystals, 83 quadrupole couplings of various elements lay typically 10% from the measured ones, and within 25% four times in five, though small ones can be far off."}, "notes": ["The gradients are for atoms at rest. Vzz is the tensor's principal value of largest size. A coupling is the size of eQVzz/h, for the isotope's tabulated quadrupole moment Q (Stone, IAEA, INDC(NDS)-0833, 2021). A site's number counts its element's sites in the structure's order.", "Spin–orbit coupling is left out, which can move the gradients at and beside In. In our tests it moved some heavy elements' by next to nothing, and Bi's in Bi₂Se₃ by over half."], "caution": "Some of these results are doubtful; see the notes after them.", "structure": {"cell": {"a": 7.27, "c": 5.556}, "sites": [["Sr", "2a", 0, 0, 0], ["Ag", "2c", 0, 0.5, 0.25], ["Ag", "8g", 0.3083, 0.3083, 0], ["In", "2d", 0, 0.5, 0.75]], "relaxed_in": "r²SCAN", "starting_structure": "a calculated one, made by putting other elements into a structure from the Materials Project or the Crystallography Open Database and relaxing it with the learned potential PET-OMat"}, "values": {"sites": {"Sr": {"Vzz_1e21_V_per_m2": -1.66, "asymmetry": 0.0, "isotope": "87Sr", "quadrupole_coupling_size_MHz": 12.3, "highest_NQR_line_MHz": 2.04}, "Ag1": {"Vzz_1e21_V_per_m2": 0.36, "asymmetry": 0.0}, "Ag2": {"Vzz_1e21_V_per_m2": -5.56, "asymmetry": 0.83}, "In": {"Vzz_1e21_V_per_m2": -2.35, "asymmetry": 0.0, "Vzz_axis": "along c (towards a neighbouring Ag)", "isotope": "115In", "quadrupole_coupling_size_MHz": 43.8, "highest_NQR_line_MHz": 7.31}}}, "ground_state": {"method": "r²SCAN", "program": "dft", "energy_above_hull_meV_per_atom": 9, "magnetic_order": "none"}, "notes_on_the_results": {"notes": ["By Löwdin's projections, In's p orbital along the axis of Vzz holds 0.91 electrons, and the two across it 0.91 each on average. These counts move charge from anions to cations, so they compare only between sites with like neighbours, and to about 0.03 electron. In our tests an imbalance of under 0.2 electron followed the gradient poorly.", "At Sr, Ag1 and Ag2, a coarser mesh of k-points may change the gradient by up to a quarter, or by 0.04 × 10²¹ V/m² where it is small.", "Where the asymmetry is near 1, Vzz's sign and axis say little.", "The remaining notes are on the crystal's structure and ground state.", "Another structure of this formula, one from Alexandria in space group Pnma, lies 9 meV per atom below the crystal."]}, "run_times": {"this_property": ["r²SCAN single point with electric field gradients (7 atoms, 2,560 k-points): 20 s on 16 vCPUs (AMD EPYC).", "r²SCAN single point with electric field gradients (7 atoms, 1,215 k-points): 39 s on 4 vCPUs (AMD EPYC).", "r²SCAN single point (7 atoms, 9×9×9 k-mesh): 34 s on 4 vCPUs (AMD EPYC).", "Together these used 10 vCPU-minutes."]}}